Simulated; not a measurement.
{"formula": "CuGaGeTe4", "space_group": "I-4", "property": "relaxed structure and formation energy", "method": {"name": "r²SCAN+rVV10", "program": "dft", "known_error": "On compounds with a large volume per atom in our tests, it missed measured formation enthalpies by 0.06 eV per atom and volumes by 1.7% on average. Its competing phases and elements may have used any of our builds. Put on one zero, their energies agreed within 0.13 meV per atom in nine of ten, but about one magnetic run in fifty ended in another state."}, "notes": ["A learned potential took the relaxation's first steps, and DFT finished it. No distortion of lower symmetry was looked for, except any that an order of spins or orbitals brings, so the crystal may be unstable against one.", "The values with spin–orbit coupling rest on a further run, with no atom moved. All the others leave it out.", "The hull is built from a list of measured and predicted phases of these elements, in the same method. Most of those were relaxed by a learned potential and then loosely by DFT, which in a few left the potential's cell as it was.", "In our tests the cohesive energies of 22 transition metals missed by 0.4 eV per atom on average, and a compound carries its elements' errors in proportion.", "Our list of phases has no other structure of this formula, so none was compared.", "r²SCAN+rVV10 puts Cu's and Ag's filled d levels too high, so such a compound's gap is typically 0.6 to 1.1 eV too narrow, and can close.", "With spin–orbit coupling a gap in r²SCAN+rVV10 is usually too narrow, so it needn't be nearer the real one than the gap without."], "caution": "Some of these results are doubtful; see the notes after them.", "structure": {"cell": {"a": 5.891, "c": 11.668}, "sites": [["Cu", "2a", 0, 0, 0], ["Ga", "2c", 0, 0.5, 0.25], ["Ge", "2b", 0, 0, 0.5], ["Te", "8g", 0.2271, 0.2667, 0.868]], "relaxed_in": "r²SCAN+rVV10", "before_relaxation": {"source": "a calculated one, made by putting other elements into a structure from the Materials Project or the Crystallography Open Database and relaxing it with the learned potential PET-OMat", "space_group": "I-4", "cell": {"a": 6.026, "c": 11.688}, "sites": [["Cu", "2a", 0, 0, 0], ["Ga", "2c", 0, 0.5, 0.25], ["Ge", "2b", 0, 0, 0.5], ["Te", "8g", 0.2271, 0.2657, 0.8677]]}}, "values": {"formation_energy_eV_per_atom": -0.208, "energy_above_hull_meV_per_atom": 0, "cohesive_energy_eV_per_atom": 3.24, "band_gap_eV": 0.37, "gap_is_direct": false, "least_direct_gap_eV": 0.79, "density_g_per_cm3": 5.87, "volume_Å3_per_atom": 28.93, "magnetic_order": "none", "formation_energy_with_spin_orbit_eV_per_atom": -0.203, "band_gap_with_spin_orbit_eV": 0.16, "least_direct_gap_with_spin_orbit_eV": 0.55, "dimensions_of_bonding": 3, "is_polar": false, "nearest_neighbours_Å": {"Cu–Te": 2.58, "Ge–Te": 2.62, "Ga–Te": 2.64}, "neighbours": {"Cu": "4 Te at 2.58 Å [CuTe₄ tetrahedron]", "Ga": "4 Te at 2.64 Å [GaTe₄ tetrahedron, angles 106 to 117°]", "Ge": "4 Te at 2.62 Å [GeTe₄ tetrahedron]", "Te": "1 Cu at 2.58 Å, 1 Ge at 2.62 Å and 1 Ga at 2.64 Å"}, "lowest_mixture_of_other_formulas": [{"formula": "CuGaTe2", "space_group": "I-42d", "share_of_atoms": 0.571, "formation_energy_eV_per_atom": -0.32, "structure_is_from": "the Materials Project"}, {"formula": "GeTe", "space_group": "R-3m", "share_of_atoms": 0.286, "formation_energy_eV_per_atom": -0.069, "structure_is_from": "Alexandria"}, {"formula": "Te", "share_of_atoms": 0.143}], "energy_above_that_mixture_meV_per_atom": -6}, "notes_on_the_results": {"notes": ["With a gap as narrow as this crystal's, r²SCAN+rVV10 can put the wrong valley lowest, as it does in Ge.", "Through its 4 Te, Cu shares corners with 4 Ga and 4 Ge. Through its 4 Te, Ga shares corners with 4 Cu and 4 Ge. Through its 4 Te, Ge shares corners with 4 Cu and 4 Ga.", "The formation energy is relative to fcc Cu, α-Ga, diamond Ge and trigonal Te.", "The relaxed crystal is itself among the listed phases, one built by analogy with a form of CuGaGeSe₄.", "No moments survive from a start with parallel spins.", "The band gap is indirect, from Γ to the zone-boundary point k = (0, 0, 1). The least direct gap lies at Γ. Here k is in the reciprocal axes of the conventional cell."]}, "run_times": {"relaxation_and_ground_state": ["r²SCAN+rVV10 single point, 4 runs (7 atoms): from 10 s (4×4×4 k-mesh, spin-polarised) to 33 s (256 k-points) on 4 vCPUs, summing to 70 s.", "r²SCAN+rVV10 relaxation (7 atoms, 5×5×5 k-mesh, 5 steps): 12 s on 16 vCPUs (AMD EPYC).", "r²SCAN+rVV10 single point with band energies (7 atoms, 128 k-points, bands at 97 k-points): 10 s on 16 vCPUs (AMD EPYC).", "r²SCAN+rVV10 single point with band energies (7 atoms, 128 k-points, bands at 6 k-points): 18 s on 4 vCPUs (AMD EPYC).", "r²SCAN+rVV10+SOC single point with band energies, 2 runs (7 atoms, 75 k-points): 16 s (bands at 9 k-points) and 21 s (with a search for the band edges over many further k-points) on 16 vCPUs (AMD EPYC).", "Together these used 22 vCPU-minutes."]}}